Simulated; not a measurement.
{"formula": "Sr2PdGa3", "space_group": "Pmm2", "property": "optical response and colour of a metal", "method": {"name": "r²SCAN", "program": "dft", "known_error": "In our tests on 21 metals, its reflectance near 633 nm missed the measured one by 4 percentage points in the median, but by 19 to 28 in copper, TiN and AuAl₂, and in an earlier test by 38 in VN."}, "notes": ["The spectrum is that of independent particles, without local fields or spin–orbit coupling. The free electrons' damping isn't calculated, but taken as 0.1 eV. The transitions between bands are smeared by 0.1 eV, and their lifetimes, which would smooth peaks and dips, are left out.", "A reflectance is a flat surface's at normal incidence, and the colour is that of its mirror reflection in daylight. They and ε are means over polarisations. The film is free-standing and has that mean ε, and the sunlight is AM1.5G. The sphere is far smaller than the wavelength, and a value for a range is a mean over photon energy.", "The lowest plasmon is taken as the first energy at which ε₁ rises through zero with an ε₂ under 2, or under 5 if that zero is sharp. The strongest peak of energy loss can lie far higher. Over 8 eV ε₁ often grazes zero, so the plasmon can be many eV wide, and another zero could have counted. Its energy hasn't been tested against measurement."], "values": {"unscreened_plasma_energy_of_free_electrons_eV": 4.29, "least_unscreened_plasma_energy_over_polarisations_eV": 3.46, "polarisation_of_plasmon_and_onset": "along c", "lowest_plasmon_eV": 11.25, "interband_onset_eV": null, "reflectance_percent": {"450 nm": 46, "550 nm": 62, "633 nm": 61, "650 nm": 60}, "permittivity_at_633_nm": {"ε1": -5.8, "ε2": 14}, "interband_ε2": {"0.5 eV": 51, "0.75 eV": 39, "1 eV": 27, "1.25 eV": 25, "1.5 eV": 11, "2 eV": 13, "3 eV": 7.8, "5 eV": 4.8}, "plasmonic_quality_−ε1/ε2_at_633_nm": 0.4, "colour_CIELAB": {"L*": 82, "a*": -5, "b*": 13, "C*": 14}, "sunlight_absorbed_by_an_opaque_piece_percent": 41, "daylight_through_a_10_nm_film_percent": 41, "width_of_hyperbolic_range_eV": 0.45, "absorption_of_a_small_sphere_in_water_um2_per_um3": {"400 to 700 nm": 28, "700 to 1350 nm": 7.1}, "mean_interband_ε2_from_800_to_2500_nm": 30}, "structure": {"cell": {"a": 4.607, "b": 4.33, "c": 7.571}, "sites": [["Sr", "1a", 0, 0, 0], ["Sr", "1b", 0, 0.5, 0.4903], ["Pd", "1c", 0.5, 0, 0.3276], ["Ga", "1c", 0.5, 0, 0.6626], ["Ga", "1d", 0.5, 0.5, 0.1596], ["Ga", "1d", 0.5, 0.5, 0.8253]], "relaxed_in": "r²SCAN", "starting_structure": "a calculated one from the Alexandria database"}, "ground_state": {"method": "r²SCAN", "program": "dft", "energy_above_hull_meV_per_atom": 41, "magnetic_order": "none"}, "notes_on_the_results": {"notes": ["The free electrons' plasma energy is 4.29 eV (3.5 along a, 4.6 along b and 4.7 along c). The plasmon is given for light polarised along c, where the crystal conducts best. That polarisation's ε₁ first rises through zero at 3.17 eV, but with an ε₂ of 3.5 that is too damped to count as a plasmon. With such a loss a zero counts only if its width is under a fifth of its energy, and this one's width is 0.85 eV. The lowest zero that is sharp, or has little loss, is the plasmon at 11.25 eV.", "Up to 8 eV, the mean ε₂ of the transitions between bands has local peaks of 14 at 1.9 eV and 7.8 at 3.0 eV. For light polarised along c, the ε₂ of the transitions between bands is already over 1 at 0.3 eV, the lowest energy that is looked at, so no onset is given. A clear window, in which it stays under 1 just above the plasmon, is looked for only where the plasmon lies under 5 eV.", "At 633 nm, by axis, ε is 8.6 + 11i along a, −11 + 23i along b and −15 + 8.4i along c. Depending on the polarisation, it reflects 38% along a, 66% along b and 80% along c, a contrast of 42 points.", "Between 0.5 and 5 eV, a small sphere of it in water absorbs with its most prominent peak at 2.76 eV, where its cross-section for each volume is 56 μm² per μm³ and ε is −3.9 + 2.5i for the polarisation that absorbs most. By 5 eV that cross-section has risen further, to 81. The sphere's plasmon needs ε₁ near −3.5 and a small ε₂.", "From 1.46 eV to 1.91 eV the crystal is hyperbolic: ε₁ is negative for one polarisation and positive for another, and in both larger in size than ε₂. The loss matters least at 1.76 eV, where ε is 8.6 + 4.7i along a, 0.59 + 21i along b and −19 + 9.5i along c. Its lower end is set by the positive ε₁, and just beyond it ε is 3.4 + 3.5i along a. Its upper end is set by the positive ε₁, and just beyond it ε is 9.6 + 10i along a."]}, "run_times": {"this_property": ["r²SCAN single point with independent-particle optics (6 atoms, 392 k-points, 196-point k-mesh for the optics, 98 bands, k·p interpolation between the k-points): 1.8 min on 4 vCPUs (Intel Xeon)."]}}